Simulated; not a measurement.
{"material": "amorphous SiO₂/largely crystalline HfO₂ with an oxide layer of 75% Ga and 25% Y", "family": "dipole layers between amorphous silica and largely crystalline hafnia", "design": {"dopant": "Ga", "codopant": "Y", "share": 25}, "added_cations_1e14_per_cm2": {"Ga": 5.44, "Y": 1.81}, "method": "Learned potentials made this structure. NEP89 quenched the two films, and PET-MAD relaxed them, and then, with every mass set to 25 u, melted the middle of the stack at 5000 K, held it at 3200 K for 4.5 ps, cooled it to 1400 K in 9 ps and then to 100 K, and relaxed it. r²SCAN at 500 eV (PAW, Γ point, dipole correction) then relaxed it for up to 12 steps, towards 0.12 eV/Å. Atoms tagged 0 stayed where the potentials put them, and those tagged 2 moved as one body. The undoped stacks' and crystalline oxides' values were calculated beforehand in the DFT code, with the same PAW files. A threshold shift is the vacuum step of a blank, which is the same stack with a layer of HfO₂, less this stack's.", "check_against_measurements": "This method missed its check: for six elements, differences between mean shifts were 0.32 V off, where 0.25 was allowed and predicting no change gives 0.44. That supports a large change's direction, and not its size. The other quantities are unchecked. No measured shift was compared for Ga. Measured with Y alone, in other stacks: −0.14 V for 0.1 nm of its oxide, and −0.22 V for 0.7 nm (Zheng et al., IEEE Transactions on Electron Devices, 2022).", "limits": "There is no silicon channel, gate metal or fixed charge, and the layer was put at the interface by hand. The potentials have no explicit long-range electrostatics. PET-MAD's energies favour large dipoles more than r²SCAN's do, so it probably exaggerates differences between layers. The slab's free faces can set its gap. The melt's height is fixed by an assumed volume for each oxide, which the added thickness mostly repeats.", "note": "This is one small glass. Its step scatters from glass to glass by 0.6 to 1.2 V, depending on the layer, so only the mean of many is a prediction. A state's shares are as the DFT code divides it among the atoms, and another division would give other shares.", "zero_of_the_shifts": "The blank only adds HfO₂ to HfO₂, which should shift nothing, yet its vacuum step lies 0.26 ± 0.05 V from that of the stack with no layer, for an unknown cause. So the zero of these shifts is unsure by about that much, and those from the blank were mostly more negative than the measured ones. This layer's mean shift is negative from the blank and positive from the stack with no layer, so the calculation doesn't show which way it moves a threshold.", "threshold_shift_of_all_cells_V": {"mean": -0.03, "standard_error": 0.063, "cells": 128, "mean_from_the_stack_with_no_layer": 0.234}, "r2SCAN": {"vacuum_step_hafnia_less_silica_eV": -1.984, "slab_gap_eV": 4.316, "highest_filled_state_shares": {"O": 0.95, "Si": 0.03, "Hf": 0.0, "Ga": 0.02, "Y": 0.0}, "lowest_empty_state_shares": {"O": 0.41, "Si": 0.0, "Hf": 0.58, "Ga": 0.01, "Y": 0.0}, "threshold_shift_V": 0.561, "largest_force_left_eV_per_angstrom": 0.316, "dopants": {"Ga": {"effective_coordination_number": 3.77, "oxygen_bond_angstrom": 1.83, "share_of_its_oxygens_on_Si": 0.58, "share_of_its_oxygens_on_Hf": 0.32}, "Y": {"effective_coordination_number": 5.11, "oxygen_bond_angstrom": 2.252, "share_of_its_oxygens_on_Si": 0.27, "share_of_its_oxygens_on_Hf": 0.64}}, "Si_O_Si_bridges": 42, "oxygens_on_one_Si": 12, "O_O_bonds": 0}, "structure_from_the_learned_potentials": {"cell_angstrom": [10.5, 10.5, 29.0], "elements": "O O Si O O O O O O Si Si O Si Si Si O O O Si O O O Si O O O Si Si O O Si O O O Si O Si O O Si O O O O O Si O Si O Si Si O O Si Si Si O O O O O Si O O O O Si Si O O O O Hf Hf O Hf O O Hf O Hf O O Hf Hf O Hf O Hf O O O O O O Hf O O O O O Hf O Hf O O Hf Hf O O Hf O O O O O O O O O Hf O O O O Hf O O Hf Hf Hf O O Hf O Hf Hf O O O O O Hf O O O Ga Ga Ga O Ga O Y Ga O Y O O O Ga O O O O", "tags": "10000100011111010100010000011110100100011101110110011100100100010010101011121212111122212122221111112211112121212221212212112212111122222222112211111111111111111111", "positions_angstrom": [[5.277, 4.514, 10.353], [2.27, 1.735, 8.58], [4.449, 5.534, 6.383], [8.019, 7.15, 5.39], [8.524, 3.012, 6.614], [10.203, 5.322, 10.548], [5.318, 6.712, 5.642], [0.569, 9.319, 8.83], [6.514, 10.289, 7.88], [2.778, 0.729, 9.779], [1.127, 7.42, 12.595], [5.751, 8.657, 9.839], [0.468, 1.277, 11.748], [2.533, 8.431, 14.965], [6.81, 8.898, 8.698], [6.453, 1.076, 11.679], [5.598, 1.404, 6.017], [8.333, 9.032, 9.31], [6.651, 0.181, 6.282], [6.735, 7.722, 7.588], [9.37, 0.597, 8.034], [8.125, 7.913, 14.84], [8.494, 4.187, 7.727], [1.124, 5.967, 8.506], [9.398, 8.479, 7.081], [2.342, 7.92, 7.359], [1.857, 1.486, 6.992], [9.748, 3.769, 10.384], [4.076, 1.176, 10.605], [2.255, 8.282, 13.354], [7.992, 4.125, 12.788], [7.057, 4.287, 8.427], [4.067, 4.86, 12.691], [2.818, 5.676, 6.288], [5.484, 4.293, 8.772], [1.085, 1.226, 13.261], [4.62, 2.615, 6.515], [8.17, 0.663, 5.845], [8.886, 5.684, 7.311], [5.749, 8.369, 11.429], [1.503, 5.913, 13.225], [5.058, 6.908, 11.584], [1.88, 10.378, 6.76], [10.106, 7.729, 13.12], [0.343, 2.798, 11.083], [1.138, 5.905, 10.145], [4.791, 5.529, 7.978], [2.48, 4.745, 12.524], [7.269, 8.219, 11.924], [1.972, 9.331, 7.994], [1.638, 6.504, 7.039], [8.379, 3.712, 11.234], [10.011, 8.354, 19.662], [5.314, 5.327, 11.76], [9.27, 1.555, 6.71], [6.573, 7.714, 5.968], [1.293, 7.32, 10.981], [0.367, 1.914, 6.433], [4.869, 4.063, 5.783], [4.865, 9.541, 12.11], [4.868, 2.918, 8.117], [9.285, 6.987, 6.428], [3.149, 9.836, 8.986], [6.63, 5.003, 12.623], [9.59, 3.572, 8.755], [6.321, 9.27, 5.495], [4.925, 0.691, 11.934], [9.541, 9.507, 8.337], [1.552, 0.508, 10.811], [3.066, 2.214, 6.195], [2.21, 4.895, 10.912], [0.346, 6.641, 6.037], [4.82, 4.239, 19.454], [8.29, 4.211, 19.459], [10.14, 0.393, 19.925], [3.08, 0.706, 22.073], [4.459, 0.222, 17.913], [8.33, 9.797, 21.594], [4.793, 9.526, 19.524], [6.578, 7.392, 23.607], [10.013, 1.648, 18.266], [8.206, 5.624, 17.993], [10.039, 3.168, 19.72], [6.565, 1.622, 18.169], [10.079, 5.953, 22.084], [3.076, 4.579, 23.558], [8.333, 3.288, 23.18], [6.552, 5.674, 19.96], [4.831, 8.54, 23.178], [5.008, 8.216, 17.637], [1.331, 7.069, 21.792], [4.828, 1.824, 21.787], [4.83, 7.071, 21.789], [3.077, 9.83, 23.541], [6.56, 8.354, 19.714], [8.333, 9.442, 19.543], [10.0, 0.988, 16.265], [3.857, 9.327, 15.131], [4.893, 5.676, 17.969], [8.216, 10.36, 13.877], [10.078, 7.391, 23.607], [3.08, 5.952, 22.084], [6.549, 3.143, 19.694], [1.332, 4.249, 19.447], [1.196, 9.184, 15.503], [8.263, 2.769, 17.91], [6.579, 5.956, 22.081], [3.015, 1.709, 18.21], [10.083, 2.139, 23.6], [7.89, 2.74, 13.573], [8.33, 8.543, 23.179], [1.723, 5.35, 17.731], [8.335, 4.548, 21.601], [1.334, 1.823, 21.782], [1.325, 9.795, 21.594], [1.247, 2.796, 17.923], [6.582, 9.835, 23.55], [3.06, 0.432, 19.944], [4.835, 9.796, 21.595], [10.084, 4.581, 23.558], [1.319, 9.422, 19.484], [3.08, 2.136, 23.607], [3.16, 8.351, 19.592], [2.743, 6.991, 15.797], [4.825, 4.545, 21.601], [4.829, 3.288, 23.182], [4.822, 2.752, 17.895], [6.58, 4.582, 23.552], [3.109, 6.884, 18.116], [6.585, 6.87, 18.323], [9.989, 6.891, 18.089], [3.066, 5.696, 19.88], [8.328, 7.072, 21.79], [10.082, 0.704, 22.074], [6.58, 2.142, 23.603], [1.33, 8.539, 23.178], [6.58, 0.706, 22.075], [3.082, 7.389, 23.61], [10.079, 9.833, 23.549], [8.331, 1.823, 21.787], [10.183, 5.688, 19.742], [3.069, 3.139, 19.687], [1.332, 3.288, 23.18], [1.33, 4.544, 21.599], [9.487, 0.657, 11.675], [9.074, 5.047, 13.579], [7.988, 1.204, 12.615], [4.988, 9.738, 16.411], [1.187, 0.41, 15.982], [6.455, 0.435, 19.848], [8.432, 8.733, 13.131], [8.352, 0.291, 18.114], [1.565, 5.145, 15.534], [9.224, 6.522, 14.55], [1.407, 0.244, 17.952], [8.427, 9.912, 15.982], [4.246, 1.39, 13.225], [8.308, 8.143, 17.756], [2.591, 1.574, 15.805], [2.676, 1.85, 13.926], [1.29, 7.899, 18.036], [2.15, 3.672, 13.733], [10.263, 6.217, 16.039], [6.472, 0.281, 16.397]]}, "structure_after_r2SCAN": {"cell_angstrom": [10.5, 10.5, 29.0], "elements": "O O Si O O O O O O Si Si O Si Si Si O O O Si O O O Si O O O Si Si O O Si O O O Si O Si O O Si O O O O O Si O Si O Si Si O O Si Si Si O O O O O Si O O O O Si Si O O O O Hf Hf O Hf O O Hf O Hf O O Hf Hf O Hf O Hf O O O O O O Hf O O O O O Hf O Hf O O Hf Hf O O Hf O O O O O O O O O Hf O O O O Hf O O Hf Hf Hf O O Hf O Hf Hf O O O O O Hf O O O Ga Ga Ga O Ga O Y Ga O Y O O O Ga O O O O", "tags": "10000100011111010100010000011110100100011101110110011100100100010010101011121212111122212122221111112211112121212221212212112212111122222222112211111111111111111111", "positions_angstrom": [[5.266, 4.506, 10.351], [2.27, 1.735, 8.58], [4.449, 5.534, 6.383], [8.019, 7.15, 5.39], [8.524, 3.012, 6.614], [10.174, 5.316, 10.558], [5.318, 6.712, 5.642], [0.569, 9.319, 8.83], [6.514, 10.289, 7.88], [2.784, 0.731, 9.754], [0.967, 7.433, 12.448], [5.659, 8.646, 9.75], [0.462, 1.293, 11.681], [2.238, 8.566, 14.762], [6.81, 8.898, 8.698], [6.46, 1.035, 11.485], [5.598, 1.404, 6.017], [8.328, 9.035, 9.318], [6.651, 0.181, 6.282], [6.735, 7.722, 7.588], [9.37, 0.597, 8.034], [7.877, 7.93, 14.599], [8.494, 4.187, 7.727], [1.124, 5.967, 8.506], [9.398, 8.479, 7.081], [2.342, 7.92, 7.359], [1.857, 1.486, 6.992], [9.73, 3.768, 10.374], [4.072, 1.22, 10.552], [2.023, 8.403, 13.145], [7.91, 4.096, 12.736], [7.057, 4.287, 8.427], [4.025, 4.856, 12.669], [2.818, 5.676, 6.288], [5.484, 4.293, 8.772], [1.075, 1.22, 13.237], [4.62, 2.615, 6.515], [8.17, 0.663, 5.845], [8.886, 5.684, 7.311], [5.644, 8.345, 11.328], [1.428, 5.958, 13.106], [4.916, 6.91, 11.538], [1.88, 10.378, 6.76], [9.922, 7.667, 12.911], [0.358, 2.827, 11.081], [1.097, 5.903, 10.104], [4.791, 5.529, 7.978], [2.44, 4.803, 12.447], [7.172, 8.103, 11.738], [1.972, 9.331, 7.994], [1.638, 6.504, 7.039], [8.356, 3.663, 11.205], [9.753, 8.517, 19.338], [5.261, 5.347, 11.733], [9.27, 1.555, 6.71], [6.573, 7.714, 5.968], [1.204, 7.347, 10.855], [0.367, 1.914, 6.433], [4.869, 4.063, 5.783], [4.845, 9.56, 12.044], [4.868, 2.918, 8.117], [9.285, 6.987, 6.428], [3.149, 9.836, 8.986], [6.602, 5.056, 12.578], [9.59, 3.572, 8.755], [6.321, 9.27, 5.495], [4.946, 0.696, 11.828], [9.541, 9.507, 8.337], [1.583, 0.523, 10.82], [3.066, 2.214, 6.195], [2.205, 4.926, 10.841], [0.346, 6.641, 6.037], [4.537, 4.384, 19.056], [8.026, 4.362, 19.063], [9.828, 0.556, 19.566], [2.801, 0.842, 21.689], [4.208, 0.403, 17.54], [8.051, 9.933, 21.21], [4.537, 9.702, 19.142], [6.3, 7.528, 23.223], [9.789, 1.805, 17.836], [7.96, 5.804, 17.635], [9.792, 3.302, 19.3], [6.311, 1.812, 17.77], [9.8, 6.089, 21.7], [2.797, 4.715, 23.174], [8.054, 3.424, 22.796], [6.282, 5.818, 19.573], [4.552, 8.676, 22.794], [4.755, 8.389, 17.29], [1.052, 7.205, 21.408], [4.549, 1.96, 21.403], [4.551, 7.207, 21.405], [2.799, 9.966, 23.157], [6.303, 8.51, 19.351], [8.084, 9.617, 19.167], [9.727, 1.174, 15.828], [3.55, 9.483, 14.86], [4.61, 5.848, 17.608], [8.15, 10.349, 13.62], [9.799, 7.527, 23.223], [2.801, 6.088, 21.7], [6.279, 3.297, 19.301], [1.055, 4.394, 19.087], [0.896, 9.36, 15.23], [7.992, 2.954, 17.507], [6.3, 6.092, 21.697], [2.716, 1.848, 17.754], [9.805, 2.275, 23.216], [7.728, 2.703, 13.492], [8.051, 8.679, 22.795], [1.342, 5.642, 17.499], [8.056, 4.684, 21.217], [1.055, 1.959, 21.398], [1.046, 9.931, 21.21], [0.97, 3.098, 17.38], [6.303, 9.971, 23.166], [2.809, 0.581, 19.564], [4.556, 9.932, 21.211], [9.806, 4.717, 23.174], [1.059, 9.634, 19.126], [2.801, 2.272, 23.223], [2.913, 8.518, 19.246], [2.447, 7.128, 15.574], [4.546, 4.681, 21.217], [4.55, 3.424, 22.798], [4.56, 2.932, 17.489], [6.301, 4.718, 23.168], [2.842, 7.082, 17.798], [6.328, 7.034, 17.962], [9.784, 7.055, 17.807], [2.814, 5.833, 19.527], [8.049, 7.208, 21.406], [9.803, 0.84, 21.69], [6.301, 2.278, 23.219], [1.051, 8.675, 22.794], [6.301, 0.842, 21.691], [2.803, 7.525, 23.226], [9.8, 9.969, 23.165], [8.052, 1.959, 21.403], [9.885, 5.828, 19.436], [2.767, 3.28, 19.246], [1.054, 3.424, 22.796], [1.051, 4.68, 21.215], [9.493, 0.69, 11.56], [9.036, 4.948, 13.542], [7.959, 1.239, 12.436], [4.749, 9.898, 16.067], [0.821, 0.663, 15.201], [6.198, 0.598, 19.45], [8.306, 8.717, 12.91], [8.12, 0.482, 17.736], [1.243, 5.137, 15.389], [8.973, 6.541, 14.347], [1.062, 0.514, 17.675], [8.205, 9.981, 15.722], [4.33, 1.444, 13.134], [8.078, 8.316, 17.427], [2.394, 1.63, 15.571], [2.769, 1.964, 13.773], [1.033, 8.148, 17.7], [2.05, 3.688, 13.58], [10.051, 6.357, 15.794], [6.244, 0.409, 16.016]]}, "run_times": ["melt and quench of 2 cells with the learned potential PET-MAD, 64 runs (164 atoms): 2,656 to 9,174 s each on 4 vCPUs (AMD EPYC, Intel Xeon).", "r²SCAN relaxation, 128 runs (164 atoms): 116 to 869 s each on 16 vCPUs (AMD EPYC, Intel Xeon).", "HSE06 single point, 4 runs (164 atoms): 796 to 1,583 s each on 16 vCPUs (Intel Xeon)."]}